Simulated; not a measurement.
{"formula": "NaTl5Cl6", "space_group": "C2/m", "property": "Bader charges", "method": {"name": "r²SCAN+rVV10, with Bader's analysis of the density", "program": "our DFT code", "known_error": "In our tests on over 100 crystals, our DFT code's and VASP's mean charges of an element differed by 0.01 e in the median, and by about 0.3 e at most, in perchlorates, where our DFT code's match a calculation with all the electrons."}, "notes": ["A Bader charge is not an oxidation state: in a salt it's usually smaller, and in an alloy it also counts how the atoms share the space.", "Our own script averages the atoms' charges, and gives any maximum of the density on a bond between two like atoms of a non-metal or metalloid to those atoms.", "The values leave out spin–orbit coupling.", "The remaining notes are on the crystal's structure and ground state.", "Without spin–orbit coupling, the gap in r²SCAN+rVV10 of a halide of Tl or Pb is typically about 10% too narrow.", "With spin–orbit coupling a gap in r²SCAN+rVV10 is usually too narrow, so it needn't be nearer the real one than the gap without."], "values": {"mean_charges_e": {"Na": 0.89, "Tl": 0.72, "Cl": -0.75}, "mean_basin_volumes_Å3": {"Na": 9.6, "Tl": 31.5, "Cl": 32.2}}, "structure": {"cell": {"a": 7.773, "b": 12.93, "c": 7.562, "beta": 108.54}, "sites": [["Na", "2a", 0, 0, 0], ["Tl", "2d", 0, 0.5, 0.5], ["Tl", "4g", 0, 0.3379, 0], ["Tl", "4h", 0, 0.177, 0.5], ["Cl", "4i", 0.2163, 0, 0.7409], ["Cl", "8j", 0.2219, 0.1514, 0.223]], "relaxed_in": "r²SCAN+rVV10", "starting_structure": "a calculated one from the Alexandria database"}, "ground_state": {"method": "r²SCAN+rVV10", "program": "our DFT code", "energy_above_hull_meV_per_atom": 39, "magnetic_order": "none"}, "run_times": {"this_property": ["Our DFT code, r²SCAN+rVV10 single point with Bader charges (12 atoms, 5×5×5 k-mesh): 13 s on 16 vCPUs (Intel Xeon)."]}}